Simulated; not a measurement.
{"formula": "Ba3AgBiO6", "space_group": "R-3c", "property": "electronic permittivity and Born charges", "method": {"name": "HSE06 perturbation theory, with the ions held, on the structure from r²SCAN", "program": "dft", "known_error": "In our tests of HSE06 on 19 crystals without moments, the electronic permittivity was typically 2% from the measured one, and at worst 35% too low."}, "notes": ["The indices and the reflectance, at normal incidence, hold well below the gap and above the vibrations, and the polarisability is by Clausius and Mossotti's relation. A single permittivity is a mean over directions, and the single index and the reflectance follow from the mean electronic permittivity. The principal indices are listed lowest first, and the birefringence is their spread.", "Tensors have x along a and y in the plane of a and b, and a Born tensor is that of the atom at its site's listed position, with a row for each direction of the field.", "The structure's stability wasn't tested in HSE06.", "The values leave out spin–orbit coupling.", "The remaining notes are on the crystal's structure and ground state.", "r²SCAN puts Cu's and Ag's filled d levels too high, so such a compound's gap is typically 0.8 to 1.5 eV too narrow, and can close."], "structure": {"cell": {"a": 10.37, "c": 12.42}, "sites": [["Ag", "6a", 0, 0, 0.25], ["Ba", "18e", 0.348, 0, 0.25], ["Bi", "6b", 0, 0, 0], ["O", "36f", 0.02, 0.1765, 0.4009]], "relaxed_in": "r²SCAN", "starting_structure": "a guess, made by putting other elements into another crystal's structure, and relaxing or resizing it with learned potentials"}, "values": {"electronic_permittivity": 4.06, "refractive_index": 2.02, "principal_refractive_indices": [1.988, 1.988, 2.07], "birefringence": 0.082, "reflectance_below_the_gap": 0.113, "electronic_polarisability_Å3_per_formula_unit": 23.2, "electronic_permittivity_tensor": [[3.95, 0, 0], [0, 3.95, 0], [0, 0, 4.29]], "born_charges_e": [{"site": "Ag", "mean": 1.17, "tensor": [[0.71, 0, 0], [0, 0.71, 0], [0, 0, 2.11]]}, {"site": "Ba", "mean": 2.78, "tensor": [[2.78, 0, 0], [0, 2.95, 0.42], [0, 0.36, 2.61]]}, {"site": "Bi", "mean": 4.47, "tensor": [[4.28, 0.06, 0], [-0.06, 4.28, 0], [0, 0, 4.84]]}, {"site": "O", "mean": -2.33, "tensor": [[-2.05, 0.3, -0.14], [0.21, -2.48, 0.29], [-0.18, 0.37, -2.46]]}]}, "ground_state": {"method": "r²SCAN", "program": "dft", "energy_above_hull_meV_per_atom": 0, "magnetic_order": "none"}, "run_times": {"this_property": ["HSE06 single point (22 atoms, 3×3×3 k-mesh): 35 s on 16 vCPUs (Intel Xeon).", "HSE06 DFPT permittivity and Born charges with their ground state (22 atoms, 3×3×3 k-mesh, further k-points of its own for the field's response): 1.8 min on 32 vCPUs (Intel Xeon).", "Together these used 68 vCPU-minutes."]}}